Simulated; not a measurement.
{"formula": "Ta5GaSi2", "space_group": "I4/mcm", "property": "relaxed structure and formation energy", "method": {"name": "r²SCAN", "program": "our DFT code", "known_error": "On alloys and other crystals with few anions or none in our tests, it missed measured formation enthalpies by 0.05 eV per atom and volumes by 1.5% on average. Its competing phases and elements may have used any of our builds. Put on one zero, their energies agreed within 0.13 meV per atom in nine of ten, but about one magnetic run in fifty ended in another state."}, "notes": ["A learned potential took the relaxation's first steps, and DFT finished it. No distortion of lower symmetry was looked for, except any that an order of spins or orbitals brings, so the crystal may be unstable against one.", "The values with spin–orbit coupling rest on a further run, with no atom moved. All the others leave it out. In our tests on six compounds, our DFT code and VASP differed by 0.01 eV per atom on average in the coupling's effect on the formation energy.", "The hull is built from a list of measured and predicted phases of these elements, in the same method. Most of those were relaxed by a learned potential and then loosely by DFT, which in a few left the potential's cell as it was.", "In our tests the cohesive energies of 22 transition metals missed by 0.4 eV per atom on average, and a compound carries its elements' errors in proportion.", "The states at the Fermi level are averaged over about 0.1 eV.", "A label such as Ta1 counts that element's sites, in the structure's order.", "The formation energy is relative to bcc Ta, α-Ga and diamond Si.", "Our list of phases has no other structure of this formula, so none was compared."], "values": {"formation_energy_eV_per_atom": -0.6, "energy_above_hull_meV_per_atom": 0, "cohesive_energy_eV_per_atom": 7.09, "band_gap_eV": 0.0, "states_at_fermi_level_per_eV_per_atom": 0.2, "unenhanced_sommerfeld_coefficient_mJ_per_K2_per_mol_of_atoms": 0.48, "density_g_per_cm3": 13.31, "volume_Å3_per_atom": 16.07, "magnetic_order": "none", "formation_energy_with_spin_orbit_eV_per_atom": -0.615, "band_gap_with_spin_orbit_eV": 0.0, "states_at_fermi_level_with_spin_orbit_per_eV_per_atom": 0.15, "dimensions_of_bonding": 3, "is_polar": false, "nearest_neighbours_Å": {"Si–Si": 2.41, "Ta–Si": 2.58, "Ta–Ga": 2.74}, "neighbours": {"Ta1": "4 Si at 2.58 Å, 2 Ga at 2.97 Å and 8 Ta at 3.03 Å", "Ta2": "3 Si (1 at 2.61 and 2 at 2.63 Å), 2 Ga at 2.74 Å and 11 Ta at 2.89 to 3.54 Å", "Ga": "10 Ta (8 at 2.74 and 2 at 2.97 Å)", "Si": "1 Si at 2.41 Å and 8 Ta (2 at 2.58, 2 at 2.61 and 4 at 2.63 Å)"}, "shortest_distances_of_other_pairs_Å": {"Ga–Si": 3.94}, "lowest_mixture_of_other_formulas": [{"formula": "Ta5Si3", "space_group": "I4/mcm", "share_of_atoms": 0.5, "formation_energy_eV_per_atom": -0.669, "structure_is_from": "the Materials Project"}, {"formula": "Ta3Ga2", "space_group": "P4/mbm", "share_of_atoms": 0.312, "formation_energy_eV_per_atom": -0.364, "structure_is_from": "the Materials Project"}, {"formula": "Ta2Si", "space_group": "I4/mcm", "share_of_atoms": 0.188, "formation_energy_eV_per_atom": -0.611, "structure_is_from": "the Materials Project"}], "energy_above_that_mixture_meV_per_atom": -38}, "structure": {"cell": {"a": 6.576, "c": 11.896}, "sites": [["Ta", "4c", 0, 0, 0], ["Ta", "16l", 0.1641, 0.6641, 0.1487], ["Ga", "4a", 0, 0, 0.25], ["Si", "8h", 0.3702, 0.8702, 0]], "relaxed_in": "r²SCAN", "before_relaxation": {"source": "a guess, made by putting other elements into another crystal's structure, and relaxing or resizing it with learned potentials", "space_group": "I4/mcm", "cell": {"a": 6.577, "c": 11.882}, "sites": [["Ta", "4c", 0, 0, 0], ["Ta", "16l", 0.1642, 0.6642, 0.1489], ["Ga", "4a", 0, 0, 0.25], ["Si", "8h", 0.3705, 0.8705, 0]]}}, "notes_on_the_results": {"notes": ["The relaxed crystal is itself among the listed phases, one built by analogy with a form of Ta₅GaB₂.", "No lower state came from starting with parallel spins.", "It has no gap, as the valence and conduction bands overlap, by at least 0.59 eV.", "With spin–orbit coupling it has no gap, as the valence and conduction bands overlap by at least 0.28 eV. Without it there is none, as they overlap by at least 0.59 eV. The two overlaps come from different k-points, so a change in them needn't all be the coupling's."]}, "run_times": {"relaxation_and_ground_state": ["The learned potential PET-MAD, first guess at the structure, which DFT may not use (16 atoms): 13 s on 4 vCPUs (AMD EPYC).", "Our DFT code, r²SCAN single point, 4 runs (16 atoms): from 12 s (147 k-points, light settings) to 20 s (147 k-points, spin-polarised, light settings) on 4 vCPUs (AMD EPYC), summing to 62 s.", "Our DFT code, r²SCAN single point (16 atoms, 432 k-points): 10 s on 16 vCPUs (AMD EPYC).", "Our DFT code, r²SCAN relaxation (16 atoms, 144 k-points, 5 steps): 12 s on 16 vCPUs (AMD EPYC).", "Our DFT code, r²SCAN single point with band energies, 2 runs (16 atoms, 200 k-points): 14 s (bands at 90 k-points) and 26 s (bands at 302 k-points) on 16 vCPUs (AMD EPYC).", "Our DFT code, r²SCAN single point with band energies, 2 runs (16 atoms, 200 k-points): 20 s (bands at 27 k-points) and 25 s (bands at 21 k-points) on 4 vCPUs (AMD EPYC).", "Our DFT code, r²SCAN single point with density of states (16 atoms, 75 k-points, 600-point k-mesh for the density of states): 8 s on 16 vCPUs (AMD EPYC).", "Our DFT code, r²SCAN+SOC single point with density of states (16 atoms, 75 k-points, 600-point k-mesh for the density of states): 23 s on 16 vCPUs (AMD EPYC).", "Our DFT code, r²SCAN+SOC single point with band energies (16 atoms, 75 k-points, bands at 11 k-points): 12 s on 16 vCPUs (AMD EPYC).", "Together these used 36 vCPU-minutes."]}}